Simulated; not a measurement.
{"formula": "C13H18ClNO", "space_group": "P-1", "property": "band gap", "method": {"name": "HSE06, without phonons or spin–orbit coupling, but for the values that name the coupling", "program": "dft", "known_error": "In our tests on crystals of molecules or rare-gas atoms, HSE06's gap was 2 to 4.6 eV narrower than our G₀W₀'s and 3.8 narrower than one measured band gap, though 0.3 above one edge of absorption."}, "notes": ["Coordinates of k are in the reciprocal axes of the conventional cell."], "structure": {"cell": {"a": 6.58, "b": 9.114, "c": 9.996, "alpha": 94.1, "beta": 97.48, "gamma": 93.25}, "sites": [["C", "2i", 0.0523, 0.0448, 0.2514], ["C", "2i", 0.0654, 0.3287, 0.9791], ["C", "2i", 0.109, 0.2808, 0.7356], ["C", "2i", 0.1274, 0.4159, 0.6796], ["C", "2i", 0.1733, 0.0014, 0.7388], ["C", "2i", 0.1971, 0.1543, 0.6853], ["C", "2i", 0.2387, 0.4315, 0.5724], ["C", "2i", 0.252, 0.8825, 0.6453], ["C", "2i", 0.2985, -0.0014, 0.8792], ["C", "2i", 0.2946, 0.3673, 0.0072], ["C", "2i", 0.3136, 0.1764, 0.58], ["C", "2i", 0.3343, 0.3107, 0.5239], ["C", "2i", 0.3839, 0.344, 0.1514], ["H", "2i", 0.0644, 0.1625, 0.2381], ["H", "2i", 0.0541, 0.5081, 0.7234], ["H", "2i", 0.1073, 0.9872, 0.1653], ["H", "2i", 0.1528, 0.0247, 0.3431], ["H", "2i", 0.2414, 0.0724, 0.9545], ["H", "2i", 0.1719, 0.877, 0.5418], ["H", "2i", 0.2506, 0.5361, 0.5278], ["H", "2i", 0.2251, 0.7759, 0.6855], ["H", "2i", 0.2863, 0.8871, 0.9123], ["H", "2i", 0.3011, 0.4028, 0.2238], ["H", "2i", 0.3099, 0.4843, 0.9889], ["H", "2i", 0.3762, 0.2272, 0.1694], ["H", "2i", 0.3764, 0.3084, 0.9343], ["H", "2i", 0.3898, 0.0849, 0.5388], ["H", "2i", 0.424, 0.3196, 0.4409], ["H", "2i", 0.4604, 0.0307, 0.8769], ["H", "2i", 0.4171, 0.8994, 0.6426], ["H", "2i", 0.4551, 0.6152, 0.8302], ["O", "2i", 0.049, 0.6564, 0.9348], ["N", "2i", 0.006, 0.7231, 0.1524], ["Cl", "2i", 0.2702, 0.7297, 0.1985]], "relaxed_in": "r²SCAN+rVV10", "starting_structure": "a measured one from the Crystallography Open Database"}, "values": {"band_gap_eV": 4.69, "gap_type": "direct", "valence_top_at": "Γ", "conduction_bottom_at": "Γ", "least_direct_gap_eV": 4.69, "band_gap_with_spin_orbit_eV": 4.69}, "ground_state": {"method": "r²SCAN+rVV10", "program": "dft", "energy_above_hull_meV_per_atom": 194, "band_gap_eV": 3.62, "magnetic_order": "none"}, "notes_on_the_results": {"notes": ["The conduction bands are as low at the zone-boundary point k = (0, 0.5, 0), to within 0.01 eV.", "Spin–orbit coupling doesn't change the gap in r²SCAN on this structure, and so is taken not to change HSE06's.", "The remaining notes are on the crystal's structure and ground state.", "Its volume ends 7% smaller than in the measured structure from which it began. The calculation leaves out thermal and zero-point expansion."]}, "run_times": {"this_property": ["HSE06 single point with band energies (68 atoms, 12 k-points, bands at 8 k-points): 52 s on 16 vCPUs (Intel Xeon).", "r²SCAN single point, 2 runs (68 atoms): 26 s (18 k-points) and 32 s (72 k-points) on 16 vCPUs (Intel Xeon).", "r²SCAN single point with band energies, 2 runs (68 atoms, 18 k-points): 18 s (bands at 22 k-points) and 23 s (bands at 86 k-points) on 16 vCPUs.", "r²SCAN+SOC single point with band energies (68 atoms, 18 k-points, with a search for the band edges over many further k-points): 47 s on 16 vCPUs (Intel Xeon).", "Together these used 53 vCPU-minutes.", "Of these, the runs added for a study of the band edges with spin–orbit coupling (methods run: r²SCAN, r²SCAN+SOC) used 39 vCPU-minutes.", "A calculation may also rest on runs that weren't added for it."]}}